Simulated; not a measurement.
{"formula": "Sr5Nb4O15", "space_group": "P-3c1", "property": "vacancy", "of": {"defect": "Nb vacancy", "site": ["Nb", "4c", 0, 0, 0.0906], "charge": 0}, "method": {"name": "r²SCAN supercell, relaxed in a fixed cell", "program": "dft", "known_error": "In 25 pure metals the vacancy's energy was 0.3 eV from the measured one on average and up to 1.1 eV off, and five vacancies other than O's in compounds with a gap were 0.2 to 1.1 eV too low; no alloy or metallic compound was checked, and of magnetic compounds only two oxides, whose O vacancies were 0.3 and 0.9 eV too high."}, "notes": ["Those differ slightly, which adds to the error of any difference between the runs, and can by itself fail a check.", "It is in a supercell of 144 atoms that repeats every 9.8 Å.", "In the compound the chemical potential of Nb is at most its element's, and wherever it is lower, the vacancy costs less by as much.", "Only the neutral defect was calculated, though in a crystal with a gap a charged one may cost less.", "An element's sites are numbered in the order in which the structure lists them.", "The remaining notes are on the crystal's structure and ground state.", "In a wide-gap oxide of Ti, V, Nb, Ta, Mo or W, the gap in r²SCAN is typically 0 to 15% below the measured edge of absorption, by our tests."], "values": {"formation_energy_with_its_atom_put_in_its_element_eV": 12.75, "the_same_with_no_atom_moved_eV": 18.85, "element_as": "bcc Nb (space group Im-3m)", "change_of_net_moment_muB": 1.0}, "structure": {"cell": {"a": 5.671, "c": 22.955}, "sites": [["Sr", "2a", 0, 0, 0.25], ["Sr", "4d", "1/3", "2/3", 0.0297], ["Sr", "4d", "1/3", "2/3", 0.3584], ["Nb", "4c", 0, 0, 0.0906], ["Nb", "4d", "1/3", "2/3", 0.1972], ["O", "6f", 0.4571, 0, 0.25], ["O", "12g", 0.1025, 0.3322, 0.4444], ["O", "12g", 0.12, 0.3321, 0.6539]], "relaxed_in": "r²SCAN", "starting_structure": "a measured one from the Crystallography Open Database"}, "ground_state": {"method": "r²SCAN", "program": "dft", "energy_above_hull_meV_per_atom": 0, "magnetic_order": "none"}, "notes_on_the_results": {"notes": ["Of the sites that DFT relaxed, the cheapest is Nb1.", "Relaxing moves the nearest atoms: 6 O by between 0.98 Å inwards and 0.12 Å outwards. That counts only the distance from the site, and the whole move is up to 1.91 Å. The distances that shorten by 0.4 Å or more, to under 3.6 Å, are 2 O–O from 2.89 to 1.34 Å, 2 O–Sr from 3.30 to 2.72 Å, 1 O–Sr from 3.25 to 2.85 Å, 1 O–Sr from 4.95 to 3.26 Å, 1 O–Sr from 4.55 to 3.54 Å, 1 Nb–O from 3.75 to 3.28 Å and 5 more, which may include new bonds.", "The crystal's gap in r²SCAN is 3.42 eV, and the vacancy leaves 1.0 empty states in it, about 1.9 eV above the valence band. Its filled levels lie up to about 0.3 eV above the valence band.", "A learned potential (PET-OMat) gave DFT its first guesses. It also pushed the atoms around this vacancy to look for other minima, and found four low ones, of which DFT took the lowest. That led DFT to the form that counts. Such a search can miss a still lower one. Six further starting structures for DFT, on one of the sites, had a new bond or two between the vacancy's anions. Those gave no clearly lower form. Also relaxed: Nb1 from a starting structure with bonded anions, 1.71 eV higher (its largest move is O's 1.74 Å, its shortest new contact is O–O at 1.40 Å and its highest filled level lies about 1.3 eV above the valence band); Nb2 from a pushed guess, 1.80 eV higher (its largest move is O's 1.73 Å and its shortest new contact is O–O at 1.33 Å); Nb1 from a starting structure with bonded anions, 1.83 eV higher (its largest move is O's 1.49 Å, its shortest new contact is O–O at 1.41 Å and its highest filled level lies about 1.2 eV above the valence band); Nb1 from a starting structure with bonded anions, 2.26 eV higher; Nb1 from a starting structure with bonded anions, 2.42 eV higher; Nb1 from a starting structure with bonded anions, 2.54 eV higher; Nb1 from a starting structure with bonded anions, 2.68 eV higher; Nb1 from the undistorted crystal, 4.29 eV higher; Nb2 from the undistorted crystal, 5.02 eV higher."]}, "run_times": {"this_property": ["Choice of a supercell: 1 s on 16 vCPUs (AMD EPYC).", "The learned potential PET-OMat, relaxations of a supercell with a vacancy (143 atoms, 2 defect positions): 9.4 min on 16 vCPUs (AMD EPYC).", "r²SCAN relaxation in a fixed cell, 21 runs (4 k-points): from 68 s (143 atoms, 11 steps) to 7.2 min (143 atoms, spin-polarised, 16 steps) on 16 vCPUs, summing to 78 min.", "r²SCAN single point, 23 runs: from 11 s (48 atoms, 36 k-points) to 4.5 min (143 atoms, 4 k-points, spin-polarised) on 16 vCPUs, summing to 37 min.", "r²SCAN single point (48 atoms, 12 k-points): 10 s on 4 vCPUs (AMD EPYC).", "r²SCAN single point (143 atoms, 4 k-points, spin-polarised): 7.2 min on 16 vCPUs (AMD EPYC).", "Together these used 35 vCPU-hours.", "Its runs, timed or not, include those on the perfect crystal, but not any shared ones behind its element's energy."]}}